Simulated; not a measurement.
{"formula": "TlSr2AcS4", "space_group": "P2/m", "property": "effective masses", "method": {"name": "r²SCAN+rVV10 without spin–orbit coupling or phonons, as the bare bands' conductivity masses, averaged over each edge's carriers at 300 K", "program": "The DFT code and BoltzTraP2 26.3.1", "known_error": "In our tests against HSE06 with spin–orbit coupling, r²SCAN's mean masses were 8% off for the electrons of 12 semiconductors and 13% off for the holes of nine, which were mostly too light."}, "notes": ["A carrier's mass is the harmonic mean over directions.", "The distance to the next band is the least at one k-point, among the states within 0.1 eV of the edge.", "Coordinates of k are in the reciprocal axes of the conventional cell.", "The remaining notes are on the crystal's structure and ground state.", "Without spin–orbit coupling, a narrow gap in r²SCAN+rVV10 of a compound of Sb, Te, Hg or Tl can be too wide as well as too narrow."], "values": {"electron_mass_mₑ": 0.54, "electron_masses_by_direction_mₑ": {"along [101]": 0.37, "along b": 0.37, "along [10−1]": 4.5}, "electron_density_of_states_mass_mₑ": 0.82, "effective_density_of_conduction_states_at_300_K_per_cm3": 1.8e+19, "conduction_bottom_at": "Γ", "distance_to_the_next_conduction_band_eV": 1.81, "hole_mass_mₑ": 0.59, "hole_masses_by_direction_mₑ": {"at 10° from [101]": 0.36, "along b": 0.55, "at 11° from [10−1]": 1.9}, "hole_density_of_states_mass_mₑ": 0.67, "effective_density_of_valence_states_at_300_K_per_cm3": 1.4e+19, "valence_top_at": "zone-boundary point k = (0, 0, 0.5)", "distance_to_the_next_valence_band_eV": 1.09}, "structure": {"cell": {"a": 7.45, "b": 4.332, "c": 7.486, "beta": 108.67}, "sites": [["Tl", "1a", 0, 0, 0], ["Sr", "1e", 0.5, 0.5, 0], ["Sr", "1g", 0.5, 0, 0.5], ["Ac", "1f", 0, 0.5, 0.5], ["S", "2m", 0.2528, 0, 0.739], ["S", "2n", 0.2641, 0.5, 0.2715]], "relaxed_in": "r²SCAN+rVV10", "starting_structure": "a calculated one from the Alexandria database"}, "ground_state": {"method": "r²SCAN+rVV10", "program": "dft", "energy_above_hull_meV_per_atom": 73, "magnetic_order": "none"}, "run_times": {"this_property": ["r²SCAN+rVV10 single point with band energies, 5 runs (8 atoms, 48 k-points): from 12 s (bands at 72 k-points) to 24 s (bands at 320 k-points) on 16 vCPUs (Intel Xeon), summing to 98 s.", "r²SCAN+rVV10 single point with band energies (8 atoms, 48 k-points, bands at 14 k-points): 22 s on 4 vCPUs (Intel Xeon).", "BoltzTraP2, band interpolation and Boltzmann transport (8 atoms, 2 bands, 591 irreducible k-points): 33 s on 4 vCPUs (AMD EPYC).", "Together these used 30 vCPU-minutes."]}}